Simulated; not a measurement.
{"formula": "Ba2Mg3Zn4", "space_group": "Cmce", "property": "optical response and colour of a metal", "method": {"name": "r²SCAN", "program": "dft", "known_error": "In our tests on 21 metals, its reflectance near 633 nm missed the measured one by 4 percentage points in the median, but by 19 to 28 in copper, TiN and AuAl₂, and in an earlier test by 38 in VN."}, "notes": ["The spectrum is that of independent particles, without local fields or spin–orbit coupling. The free electrons' damping isn't calculated, but taken as 0.1 eV. The transitions between bands are smeared by 0.1 eV, and their lifetimes, which would smooth peaks and dips, are left out.", "A reflectance is a flat surface's at normal incidence, and the colour is that of its mirror reflection in daylight. They and ε are means over polarisations. The film is free-standing and has that mean ε, and the sunlight is AM1.5G. The sphere is far smaller than the wavelength, and a value for a range is a mean over photon energy.", "The lowest plasmon is taken as the first energy at which ε₁ rises through zero with an ε₂ under 2, or under 5 if that zero is sharp. The strongest peak of energy loss can lie far higher. Over 8 eV ε₁ often grazes zero, so the plasmon can be many eV wide, and another zero could have counted. Its energy hasn't been tested against measurement."], "caution": "The crystal's structure or ground state is in some doubt; see the notes after the results.", "structure": {"cell": {"a": 6.584, "b": 17.854, "c": 7.887}, "sites": [["Ba", "8f", 0, 0.1038, 0.4002], ["Mg", "4a", 0, 0, 0], ["Mg", "8e", 0.25, 0.2695, 0.25], ["Zn", "8e", 0.25, 0.4296, 0.25], ["Zn", "8f", 0, 0.1569, -0.0232]], "relaxed_in": "r²SCAN", "starting_structure": "a calculated one from the Alexandria database"}, "values": {"unscreened_plasma_energy_of_free_electrons_eV": 2.77, "least_unscreened_plasma_energy_over_polarisations_eV": 2.63, "polarisation_of_plasmon_and_onset": "along a", "lowest_plasmon_eV": 10.0, "interband_onset_eV": null, "reflectance_percent": {"450 nm": 58, "550 nm": 62, "633 nm": 69, "650 nm": 70}, "permittivity_at_633_nm": {"ε1": -12, "ε2": 13}, "interband_ε2": {"0.5 eV": 108, "0.75 eV": 76, "1 eV": 47, "1.25 eV": 30, "1.5 eV": 24, "2 eV": 13, "3 eV": 8.7, "5 eV": 2.6}, "plasmonic_quality_−ε1/ε2_at_633_nm": 0.86, "colour_CIELAB": {"L*": 83, "a*": 3, "b*": 4, "C*": 5}, "sunlight_absorbed_by_an_opaque_piece_percent": 31, "daylight_through_a_10_nm_film_percent": 32, "width_of_hyperbolic_range_eV": 0.0, "absorption_of_a_small_sphere_in_water_um2_per_um3": {"400 to 700 nm": 22, "700 to 1350 nm": 4.0}, "mean_interband_ε2_from_800_to_2500_nm": 53}, "ground_state": {"method": "r²SCAN", "program": "dft", "energy_above_hull_meV_per_atom": 99, "magnetic_order": "none"}, "notes_on_the_results": {"notes": ["The free electrons' plasma energy is 2.77 eV (3.0 along a, 2.6 along b and 2.7 along c). The plasmon is given for light polarised along a, where the crystal conducts best. With the transitions between bands, the lowest plasmon lies at 10.00 eV, where that polarisation's ε₁ rises through zero and ε₂, with the free electrons' part, is 0.46.", "For light polarised along a, the ε₂ of the transitions between bands is already over 1 at 0.3 eV, the lowest energy that is looked at, so no onset is given. A clear window, in which it stays under 1 just above the plasmon, is looked for only where the plasmon lies under 5 eV.", "At 633 nm, depending on the polarisation, it reflects 71% along a, 69% along b and 68% along c, a contrast of 2 points by the unrounded values.", "The absorption of a small sphere of it in water has no strong, clear peak between 0.5 and 5 eV, but rises to 204 μm² per μm³ by 5 eV. The sphere's plasmon needs ε₁ near −3.5 and a small ε₂.", "The remaining notes are on the crystal's structure and ground state.", "The crystal's relaxation moved far from the starting structure."]}, "run_times": {"this_property": ["r²SCAN single point with independent-particle optics (18 atoms, 144 k-points, 248 bands, k·p interpolation between the k-points): 1.7 min on 16 vCPUs (Intel Xeon)."]}}